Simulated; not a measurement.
{"formula": "HgC3NH4Cl2", "space_group": "P-1", "property": "effective masses", "method": {"name": "r²SCAN+rVV10 without spin–orbit coupling or phonons, as the bare bands' conductivity masses, averaged over each edge's carriers at 300 K", "program": "The DFT code and BoltzTraP2 26.3.1", "known_error": "We have no test on crystals of molecules, whose masses depend strongly on the functional, and whose real carriers often hop as small polarons."}, "notes": ["A carrier's mass is the harmonic mean over directions.", "The distance to the next band is the least at one k-point, among the states within 0.1 eV of the edge.", "Spin–orbit coupling on its heavy atoms can change the masses markedly.", "Coordinates of k are in the reciprocal axes of the conventional cell.", "The remaining notes are on the crystal's structure and ground state.", "In a crystal of molecules, the gap in r²SCAN+rVV10 was typically 35 to 45% narrower than by G₀W₀ in our tests."], "values": {"electron_mass_mₑ": 2.3, "electron_masses_by_direction_mₑ": {"at 16° from [1−10]": 1.3, "at 25° from [110]": 2.8, "at 7° from the normal to the ab plane": 5.8}, "electron_density_of_states_mass_mₑ": 2.3, "effective_density_of_conduction_states_at_300_K_per_cm3": 8.5e+19, "conduction_bottom_at": "zone-boundary point k = (0.5, 0.5, 0.5)", "distance_to_the_next_conduction_band_eV": 0.71, "hole_mass_mₑ": 1.6, "hole_masses_by_direction_mₑ": {"at 5° from [01−1]": 0.66, "at 25° from the normal to the bc plane": 3.7, "at 13° from [111]": 9.1}, "hole_density_of_states_mass_mₑ": 2.5, "effective_density_of_valence_states_at_300_K_per_cm3": 9.7e+19, "valence_top_at": "Γ", "distance_to_the_next_valence_band_eV": 0.34}, "structure": {"cell": {"a": 3.843, "b": 8.017, "c": 9.953, "alpha": 80.62, "beta": 86.34, "gamma": 80.18}, "sites": [["N", "2i", 0.0171, 0.3779, 0.1152], ["H", "2i", 0.083, 0.4111, 0.6765], ["H", "2i", 0.1038, 0.7868, 0.0079], ["H", "2i", 0.2535, 0.6991, 0.2443], ["H", "2i", 0.3492, 0.4768, 0.3091], ["Hg", "2i", 0.1337, 0.1245, 0.3101], ["C", "2i", 0.0565, 0.6579, 0.0048], ["C", "2i", 0.0751, 0.5363, 0.123], ["C", "2i", 0.1547, 0.5779, 0.2567], ["Cl", "2i", 0.3009, 0.7816, 0.5259], ["Cl", "2i", 0.3963, 0.0161, 0.819]], "relaxed_in": "r²SCAN+rVV10", "starting_structure": "a measured one from the Crystallography Open Database"}, "ground_state": {"method": "r²SCAN+rVV10", "program": "dft", "energy_above_hull_meV_per_atom": 227, "magnetic_order": "none"}, "run_times": {"this_property": ["r²SCAN+rVV10 single point with band energies, 5 runs (22 atoms, 36 k-points): from 10 s (bands at 91 k-points) to 17 s (bands at 320 k-points) on 16 vCPUs (AMD EPYC), summing to 67 s.", "BoltzTraP2, band interpolation and Boltzmann transport (22 atoms, 4 bands, 626 irreducible k-points): 9 s on 4 vCPUs (AMD EPYC).", "Together these used 18 vCPU-minutes."]}}